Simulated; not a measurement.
{"formula": "Ca2Pd3Al5", "space_group": "Ibam", "property": "Bader charges", "method": {"name": "r²SCAN, with Bader's analysis of the density", "program": "our DFT code", "known_error": "In our tests on over 100 crystals, our DFT code's and VASP's mean charges of an element differed by 0.01 e in the median, and by about 0.3 e at most, in perchlorates, where our DFT code's match a calculation with all the electrons."}, "notes": ["Sites are numbered by element in the order of the structure's list, and are given only where an element's atoms differ by 0.05 e or more.", "A Bader charge is not an oxidation state: in a salt it's usually smaller, and in an alloy it also counts how the atoms share the space.", "Our own script averages the atoms' charges, and gives any maximum of the density on a bond between two like atoms of a non-metal or metalloid to those atoms.", "Electrons between the atoms, as in an electride, count as an atom's unless the density has a maximum there."], "values": {"mean_charges_e": {"Ca": 1.37, "Pd": -2.51, "Al": 0.96}, "charges_of_unlike_sites_e": {"Pd1": -2.22, "Pd2": -2.66, "Al1": 1.46, "Al2": 0.78, "Al3": 0.89}, "mean_basin_volumes_Å3": {"Ca": 13.8, "Pd": 31.0, "Al": 13.6}}, "structure": {"cell": {"a": 10.187, "b": 12.871, "c": 5.751}, "sites": [["Ca", "8j", 0.2234, 0.3524, 0], ["Pd", "4a", 0, 0, 0.25], ["Pd", "8j", 0.0914, 0.6443, 0], ["Al", "4b", 0.5, 0, 0.25], ["Al", "8g", 0, 0.2076, 0.25], ["Al", "8j", 0.1721, 0.089, 0]], "relaxed_in": "r²SCAN", "starting_structure": "a calculated one from the Alexandria database"}, "ground_state": {"method": "r²SCAN", "program": "our DFT code", "energy_above_hull_meV_per_atom": 63, "magnetic_order": "none"}, "run_times": {"this_property": ["Our DFT code, r²SCAN single point with Bader charges (20 atoms, 288 k-points): 20 s on 16 vCPUs (AMD EPYC)."]}}